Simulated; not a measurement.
{"formula": "Sn2P2S6", "space_group": "Pc", "property": "second-order optical susceptibility", "method": {"name": "r²SCAN perturbation theory to third order, for the electrons at low frequency with the ions held", "program": "The DFT code, with our own scripts for the figures over directions", "known_error": "In our tests on 17 crystals with gaps over 1.5 eV in r²SCAN, a main entry was typically 15% from the one measured with infrared light and at worst 3 times it, in NaNO₂, and small entries were far rougher."}, "notes": ["The response has local fields but no excitons, and keeps r²SCAN's own gap, which is about 2.4 eV on its k-mesh, though a mesh can miss the band edges.", "d is half of χ⁽²⁾, in Voigt's notation with x along a, y along b and z normal to both. Symmetry, and Kleinman's at low frequency, gives the entries that aren't listed, and all change sign in the inverted crystal.", "A powder's d is Kurtz and Perry's root mean square over orientations, which ignores phase matching. The largest d is a size, without its sign.", "Where a cation has a lone pair, as Pb, Bi and Sn can, r²SCAN can greatly overstate the polar distortion, as it did in PbTiO₃ and Sn₂P₂S₆.", "The values leave out spin–orbit coupling.", "The remaining notes are on the crystal's structure and ground state.", "The gap in r²SCAN is typically 20 to 30% too narrow, by our tests."], "caution": "The crystal's structure or ground state is in some doubt; see the notes after the results.", "values": {"powder_d_pm_per_V": 13.2, "largest_d_with_pump_and_harmonic_polarised_alike_pm_per_V": 21.7, "light_polarised_for_that_d": "at θ = 30° from z and φ = 180° from x", "d_pm_per_V": {"d33": -18.1, "d11": 7.29, "d12": 7.06, "d31": -6.95, "d32": -5.32, "d13": 4.05}, "refractive_indices_for_light_polarised": {"at θ = 23° from z and φ = 180° from x": 2.488, "along b": 2.508, "at θ = 67° from z and φ = 0° from x": 2.654}, "miller_ratio_pm_per_V": 0.079}, "measured": ["Measured: refractive index 2.8 (single crystal, at 1313 nm)."], "structure": {"cell": {"a": 6.601, "b": 7.577, "c": 11.885, "beta": 123.88}, "sites": [["Sn", "2a", 0, 0.1042, 0], ["Sn", "2a", 0.4599, 0.3623, 0.5175], ["P", "2a", 0.08, 0.3628, 0.6414], ["P", "2a", 0.3289, 0.1435, 0.7708], ["S", "2a", 0.101, 0.0527, 0.2494], ["S", "2a", 0.3121, 0.4507, 0.1524], ["S", "2a", 0.4889, 0.0681, 0.6723], ["S", "2a", 0.5569, 0.2309, 0.9612], ["S", "2a", 0.8575, 0.2513, 0.4562], ["S", "2a", 0.905, 0.4525, 0.726]], "relaxed_in": "r²SCAN", "starting_structure": "a measured one from the Crystallography Open Database"}, "ground_state": {"method": "r²SCAN", "program": "dft", "energy_above_hull_meV_per_atom": 0, "magnetic_order": "none"}, "notes_on_the_results": {"notes": ["Miller's ratio is the powder's d over the cube of the mean linear susceptibility. The run bounds its own numerical error at 0.06 pm/V in an entry of d.", "The remaining notes are on the crystal's structure and ground state.", "Its volume ends 8% larger than in the measured structure from which it began, which is beyond the usual error."]}, "run_times": {"this_property": ["r²SCAN DFPT Raman tensors and χ⁽²⁾ with their ground state (20 atoms, 24 k-points, 60-point k-mesh for the density and further k-points of its own for the field's response): 5.5 min on 16 vCPUs (AMD EPYC)."]}}